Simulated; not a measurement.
{"formula": "Cu2ZnGeSe4", "space_group": "I-42m", "property": "piezoelectric response", "method": {"name": "r²SCAN, from the Berry phases and stresses of strained cells, the Born charges and the vibrations at Γ, at 0 K", "program": "dft", "known_error": "In our tests of r²SCAN on three crystals like wurtzite, d₃₃ was 2 to 20% from the measured one, and a soft crystal's coefficients, or those whose electrons' and atoms' parts largely cancel, can be much further off."}, "notes": ["The remaining notes are on the crystal's structure and ground state.", "r²SCAN puts Cu's and Ag's filled d levels too high, so such a compound's gap is typically 0.6 to 1.1 eV too narrow, and can close."], "caution": "Some of these results are doubtful; see the notes after them.", "structure": {"cell": {"a": 5.578, "c": 11.192}, "sites": [["Cu", "4d", 0, 0.5, 0.25], ["Zn", "2a", 0, 0, 0], ["Ge", "2b", 0, 0, 0.5], ["Se", "8i", 0.245, 0.245, 0.3709]], "relaxed_in": "r²SCAN", "starting_structure": "a calculated one from the Materials Project"}, "values": {"largest_longitudinal_e_C_per_m2": null, "largest_longitudinal_d_pC_per_N": null, "largest_shear_d_pC_per_N": null, "size_of_hydrostatic_d_pC_per_N": null, "largest_longitudinal_g_mV_m_per_N": null, "largest_thickness_coupling_k2_percent": null, "largest_shear_thickness_coupling_k2_percent": null, "largest_clamped_film_e31f_C_per_m2": null, "largest_harvesting_figure_GPa": null, "e_C_per_m2": null, "d_pC_per_N": null}, "ground_state": {"method": "r²SCAN", "program": "dft", "energy_above_hull_meV_per_atom": 8, "magnetic_order": "none"}, "notes_on_the_results": {"notes": ["No reliable coefficients were found. A strained cell's Berry phase couldn't be found, as happens where a gap nearly closes.", "Its numbers would have been too unsure to count in any case. In r²SCAN the gap is only 0.09 eV, which is too small for us to rely on the response to a field. The response to a field didn't converge with the k-points. The DFT code puts the error of ε∞ at 18."]}, "run_times": {"this_property": ["r²SCAN DFPT Γ-point phonons, permittivity and Born charges with their ground state (8 atoms, 245 k-points, 672-point k-mesh for the field's response in a reduced basis): 8.9 min on 16 vCPUs (AMD EPYC).", "r²SCAN DFPT permittivity and Born charges with their ground state (8 atoms, 864 k-points, 1,728-point k-mesh for the field's response in a reduced basis): 6.5 min on 16 vCPUs (AMD EPYC).", "r²SCAN single point with Berry-phase polarisation (8 atoms, 8×8×8 k-mesh): 76 s on 4 vCPUs (AMD EPYC).", "r²SCAN single point with Berry-phase polarisation, 2 runs (8 atoms, 8×8×8 k-mesh): 30 to 59 s each on 16 vCPUs (AMD EPYC).", "r²SCAN single point with Berry-phase polarisation, stopped by an error, 2 runs (8 atoms, 8×8×8 k-mesh): 21 to 72 s each on 16 vCPUs (AMD EPYC).", "Together these used 5.0 vCPU-hours."]}}